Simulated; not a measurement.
{"formula": "KPaSe4", "space_group": "Cmme", "property": "electric field gradients and quadrupole couplings", "method": {"name": "r²SCAN+rVV10", "program": "dft", "known_error": "In our tests on 74 crystals, 83 quadrupole couplings of various elements lay typically 10% from the measured ones, and within 25% four times in five, though small ones can be far off."}, "notes": ["The gradients are for atoms at rest. Vzz is the tensor's principal value of largest size. A coupling is the size of eQVzz/h, for the isotope's tabulated quadrupole moment Q (Stone, IAEA, INDC(NDS)-0833, 2021). A site's number counts its element's sites in the structure's order.", "Spin–orbit coupling is left out, which can move the gradients at and beside Pa. In our tests it moved some heavy elements' by next to nothing, and Bi's in Bi₂Se₃ by over half.", "The remaining notes are on the crystal's structure and ground state.", "Few compounds of Pa have been made, so a missing competing phase is likelier than usual."], "caution": "The crystal's structure or ground state is in some doubt; see the notes after the results.", "values": {"sites": {"K": {"Vzz_1e21_V_per_m2": -1.34, "asymmetry": 0.55, "Vzz_axis": "along c", "isotope": "39K", "quadrupole_coupling_size_MHz": 1.95, "highest_NQR_line_MHz": 1.02}, "Pa": {"Vzz_1e21_V_per_m2": null}, "Se1": {"Vzz_1e21_V_per_m2": -2.57, "asymmetry": 0.28}, "Se2": {"Vzz_1e21_V_per_m2": 48.8, "asymmetry": 0.18}}}, "structure": {"cell": {"a": 8.364, "b": 9.933, "c": 8.092}, "sites": [["K", "4a", 0.25, 0, 0], ["Pa", "4b", 0.25, 0, 0.5], ["Se", "8m", 0, 0.0825, 0.2981], ["Se", "8n", 0.1435, 0.25, 0.6938]], "relaxed_in": "r²SCAN+rVV10", "starting_structure": "a calculated one from the Alexandria database"}, "ground_state": {"method": "r²SCAN+rVV10", "program": "dft", "energy_above_hull_meV_per_atom": 22, "magnetic_order": "none"}, "notes_on_the_results": {"notes": ["In 10²¹ V/m², Vzz comes out as −28.9 (asymmetry 0.13) at Pa. That isn't given as a value, since the f shell may be partly filled, and this calculation can't be relied on for which of its orbitals are filled.", "The remaining notes are on the crystal's structure and ground state.", "In r²SCAN+rVV10, a gap as narrow as this crystal's is often half the real one, or less."]}, "run_times": {"this_property": ["r²SCAN+rVV10 single point with electric field gradients (12 atoms, 128 k-points): 81 s on 4 vCPUs (Intel Xeon)."]}}